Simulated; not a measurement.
{"formula": "Sr3Pd2Al4", "space_group": "C2/m", "property": "plasma frequency and Fermi velocity", "method": {"name": "r²SCAN", "program": "The DFT code and BoltzTraP2 26.3.1", "known_error": "In our tests on 28 metals, its plasma frequencies missed the measured ones by 13% in the median and were mostly too high, most of all in the magnets Fe and FeSn, at 1.7 and 2.6 times the measured."}, "notes": ["BoltzTraP2 interpolated the bands from 1876 irreducible k-points. The sums over the Fermi surface are at 300 K, without spin–orbit coupling. The plasma frequency is Drude's, unscreened. All electrons are taken to have one mean free path λ, which isn't calculated. Correlations that make electrons heavier are left out."], "structure": {"cell": {"a": 11.838, "b": 4.367, "c": 9.384, "beta": 108.6}, "sites": [["Sr", "2a", 0, 0, 0], ["Sr", "4i", 0.4023, 0, 0.3091], ["Pd", "4i", 0.3243, 0, 0.6924], ["Al", "4i", 0.1643, 0, 0.4329], ["Al", "4i", 0.2709, 0, 0.9327]], "relaxed_in": "r²SCAN", "starting_structure": "a calculated one from the Alexandria database"}, "values": {"plasma_frequency_eV": 3.32, "rms_fermi_velocity_1e5_m_per_s": 4.39, "resistivity_times_mean_free_path_1e-16_ohm_m2": 21.5, "lowest_plasma_frequency_eV": 2.2, "highest_plasma_frequency_eV": 4.51, "resistivity_times_mean_free_path_along_best_axis_1e-16_ohm_m2": 12.3, "resistivity_times_mean_free_path_along_worst_axis_1e-16_ohm_m2": 41.0}, "ground_state": {"method": "r²SCAN", "program": "dft", "energy_above_hull_meV_per_atom": 76, "magnetic_order": "none"}, "notes_on_the_results": {"notes": ["The plasma frequency is 4.51 eV along b, 2.79 at 15° from c and 2.20 at 15° from the normal to the bc plane, with a root mean square of 3.32. On their own k-mesh, these sums have 0.56 states per eV and atom at the Fermi level.", "The resistivity times λ is 12.3 × 10⁻¹⁶ Ω m² along b, 29.6 at 11° from c and 41.0 at 11° from the normal to the bc plane, with a harmonic mean of 21.5."]}, "run_times": {"this_property": ["r²SCAN single point with band energies, 8 runs (9 atoms, 240 k-points): from 12 s (bands at 112 k-points) to 28 s (bands at 938 k-points) on 16 vCPUs (AMD EPYC), summing to 2.7 min.", "BoltzTraP2, band interpolation and Boltzmann transport, 4 runs (9 atoms, 6 bands): from 3 s (112 irreducible k-points) to 9 s (1,876 irreducible k-points) on 4 vCPUs (AMD EPYC), summing to 23 s.", "Together these used 44 vCPU-minutes."]}}